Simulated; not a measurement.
{"material": "amorphous SiO₂/largely crystalline HfO₂ with an oxide layer of 75% Ga and 25% Mo", "family": "dipole layers between amorphous silica and largely crystalline hafnia", "design": {"dopant": "Mo", "codopant": "Ga", "share": 75}, "added_cations_1e14_per_cm2": {"Ga": 5.44, "Mo": 1.81}, "method": "Learned potentials made this structure. NEP89 quenched the two films, and PET-MAD relaxed them, and then, with every mass set to 25 u, melted the middle of the stack at 5000 K, held it at 3200 K for 4.5 ps, cooled it to 1400 K in 9 ps and then to 100 K, and relaxed it. r²SCAN at 500 eV (PAW, Γ point, dipole correction) then relaxed it for up to 12 steps, towards 0.12 eV/Å. Atoms tagged 0 stayed where the potentials put them, and those tagged 2 moved as one body. The undoped stacks' and crystalline oxides' values were calculated beforehand in the DFT code, with the same PAW files. A threshold shift is the vacuum step of a blank, which is the same stack with a layer of HfO₂, less this stack's.", "check_against_measurements": "This method missed its check: for six elements, differences between mean shifts were 0.32 V off, where 0.25 was allowed and predicting no change gives 0.44. That supports a large change's direction, and not its size. The other quantities are unchecked. No measured shift was compared for Ga. No measured shift was compared for Mo.", "limits": "There is no silicon channel, gate metal or fixed charge, and the layer was put at the interface by hand. The potentials have no explicit long-range electrostatics. PET-MAD's energies favour large dipoles more than r²SCAN's do, so it probably exaggerates differences between layers. The slab's free faces can set its gap. The melt's height is fixed by an assumed volume for each oxide, which the added thickness mostly repeats.", "note": "This is one small glass. Its step scatters from glass to glass by 0.6 to 1.2 V, depending on the layer, so only the mean of many is a prediction. A state's shares are as the DFT code divides it among the atoms, and another division would give other shares.", "zero_of_the_shifts": "The blank only adds HfO₂ to HfO₂, which should shift nothing, yet its vacuum step lies 0.26 ± 0.05 V from that of the stack with no layer, for an unknown cause. So the zero of these shifts is unsure by about that much, and those from the blank were mostly more negative than the measured ones.", "threshold_shift_of_all_cells_V": {"mean": 0.204, "standard_error": 0.068, "cells": 126, "mean_from_the_stack_with_no_layer": 0.467}, "r2SCAN": {"vacuum_step_hafnia_less_silica_eV": -1.57, "slab_gap_eV": 2.393, "highest_filled_state_shares": {"O": 0.94, "Si": 0.0, "Hf": 0.05, "Ga": 0.01, "Mo": 0.0}, "lowest_empty_state_shares": {"O": 0.37, "Si": 0.02, "Hf": 0.0, "Ga": 0.02, "Mo": 0.59}, "threshold_shift_V": 0.051, "largest_force_left_eV_per_angstrom": 0.046, "dopants": {"Ga": {"effective_coordination_number": 4.38, "oxygen_bond_angstrom": 1.897, "share_of_its_oxygens_on_Si": 0.3, "share_of_its_oxygens_on_Hf": 0.57}, "Mo": {"effective_coordination_number": 4.19, "oxygen_bond_angstrom": 1.799, "share_of_its_oxygens_on_Si": 0.33, "share_of_its_oxygens_on_Hf": 0.0}}, "Si_O_Si_bridges": 42, "oxygens_on_one_Si": 13, "O_O_bonds": 0}, "structure_from_the_learned_potentials": {"cell_angstrom": [10.5, 10.5, 29.0], "elements": "O Si O Si O O O Si O O Si Si O O Si Si O Si O Si O O O O O O Si O O Si Si O Si O O O O O O O O O Si O Si Si Si Si O O O O O O O O Si Si O O O O Si Si O O Si O O O O Si O O Hf O Hf O O O O O O O Hf Hf O Hf O O O O O O O O O O O Hf O Hf O O O Hf Hf O Hf O Hf O O O O Hf O O O O O Hf Hf Hf O Hf O Hf O O O O O Hf Hf O Hf Hf Hf O Hf O Hf O O O Ga Mo O O Ga O O O O O O O Ga Ga Mo O O O Ga O Ga", "tags": "10011010111001110001011000111001110010000001100101111000100010110011111012112111111111122212211122222221211122212221212122211111222121122221112211111111111111111111111", "positions_angstrom": [[4.653, 10.135, 17.002], [8.084, 5.656, 6.471], [2.458, 1.23, 7.667], [0.626, 1.368, 11.826], [4.213, 6.412, 9.857], [4.621, 7.228, 5.376], [2.382, 3.043, 9.734], [8.967, 0.831, 7.055], [3.994, 8.997, 10.5], [6.582, 8.767, 10.663], [2.838, 3.115, 11.277], [7.81, 8.662, 6.672], [7.625, 8.585, 8.305], [8.304, 6.903, 10.309], [3.508, 7.488, 10.854], [7.94, 8.407, 9.878], [8.011, 5.58, 8.099], [2.859, 3.557, 5.638], [8.404, 7.239, 6.144], [9.593, 10.425, 14.005], [5.014, 1.647, 7.113], [9.997, 8.959, 14.475], [9.964, 2.468, 11.622], [6.356, 9.006, 6.04], [0.539, 3.223, 7.835], [4.599, 8.04, 7.839], [5.793, 2.166, 11.194], [9.129, 4.466, 10.246], [6.432, 6.602, 13.846], [5.016, 5.669, 5.79], [3.93, 6.607, 8.265], [5.455, 9.24, 13.915], [1.243, 7.39, 9.099], [2.06, 4.356, 12.011], [9.648, 1.973, 6.106], [4.716, 5.544, 7.368], [0.755, 0.463, 10.513], [10.43, 6.488, 8.823], [6.643, 5.344, 5.706], [5.637, 10.237, 8.629], [2.336, 6.854, 8.023], [2.965, 3.714, 7.249], [6.07, 1.26, 8.26], [7.303, 2.801, 11.418], [5.395, 9.771, 10.195], [10.417, 3.417, 6.316], [4.815, 8.59, 6.31], [10.318, 2.551, 15.676], [9.85, 0.458, 8.349], [9.195, 9.344, 10.291], [8.135, 10.499, 13.36], [5.522, 0.511, 11.236], [1.916, 7.298, 10.606], [3.967, 4.629, 5.043], [7.546, 1.38, 7.613], [0.984, 8.976, 8.915], [5.262, 1.067, 16.621], [3.644, 0.997, 6.525], [3.87, 9.921, 6.095], [9.304, 4.615, 6.086], [4.442, 3.122, 11.418], [1.226, 3.705, 5.334], [9.012, 5.804, 9.36], [8.74, 3.534, 11.531], [8.76, 9.914, 6.267], [3.258, 1.998, 5.278], [10.433, 10.046, 9.508], [6.974, 10.158, 18.281], [5.867, 2.238, 9.509], [8.685, 4.406, 12.904], [4.077, 7.075, 15.347], [2.073, 2.758, 8.201], [1.438, 7.882, 16.501], [3.218, 9.072, 22.135], [8.591, 3.727, 18.35], [8.532, 5.171, 19.844], [1.466, 7.958, 22.421], [4.885, 5.161, 19.812], [1.48, 7.777, 20.177], [3.425, 7.801, 18.23], [8.408, 10.433, 20.297], [5.7, 1.918, 13.163], [5.004, 10.46, 19.944], [1.289, 6.161, 13.768], [7.999, 4.772, 14.696], [3.218, 6.323, 19.832], [2.581, 10.343, 18.841], [10.217, 0.044, 23.524], [8.465, 4.142, 23.95], [4.964, 4.142, 23.957], [6.718, 4.488, 18.274], [8.468, 1.336, 23.899], [1.468, 9.396, 23.948], [6.745, 7.631, 18.412], [4.972, 7.664, 20.317], [8.78, 6.305, 15.616], [10.216, 9.072, 22.134], [8.465, 9.394, 23.95], [4.966, 6.585, 23.9], [3.218, 5.292, 23.526], [10.213, 1.295, 21.939], [3.218, 0.041, 23.526], [1.463, 6.586, 23.893], [1.832, 4.885, 15.872], [1.462, 1.338, 23.896], [10.01, 1.17, 19.83], [10.38, 6.072, 19.842], [8.767, 9.219, 16.79], [6.716, 0.042, 23.526], [3.219, 3.822, 22.135], [8.465, 2.706, 22.424], [10.09, 7.454, 18.251], [6.712, 3.823, 22.136], [3.218, 1.295, 21.944], [4.967, 9.393, 23.953], [9.929, 7.784, 16.042], [6.711, 6.546, 21.944], [8.801, 1.65, 18.03], [6.714, 9.074, 22.134], [6.668, 0.786, 15.696], [10.216, 6.544, 21.94], [8.465, 7.957, 22.424], [6.715, 5.291, 23.528], [1.518, 8.768, 18.438], [1.346, 2.038, 20.231], [8.536, 8.894, 18.889], [5.101, 2.482, 20.3], [5.117, 8.959, 18.596], [1.469, 4.144, 23.95], [3.218, 6.545, 21.942], [4.97, 1.336, 23.902], [10.409, 9.993, 18.815], [8.468, 6.583, 23.894], [3.247, 1.39, 19.799], [6.708, 6.184, 19.806], [10.217, 3.82, 22.134], [4.966, 7.955, 22.425], [1.468, 2.706, 22.422], [10.217, 5.292, 23.523], [6.259, 4.127, 15.082], [6.703, 1.07, 19.79], [8.465, 7.598, 20.376], [4.965, 2.705, 22.426], [6.715, 1.297, 21.942], [9.589, 1.042, 15.332], [0.53, 3.209, 14.33], [6.45, 0.393, 13.802], [1.823, 4.566, 13.915], [3.616, 4.322, 14.05], [9.001, 3.505, 16.044], [4.958, 3.079, 14.419], [1.589, 5.224, 20.295], [5.826, 1.935, 17.928], [3.274, 2.923, 18.428], [0.279, 0.458, 13.093], [0.859, 2.401, 16.872], [3.958, 7.192, 12.412], [10.477, 4.482, 18.366], [5.045, 3.615, 18.719], [1.74, 3.881, 17.639], [4.998, 7.525, 13.897], [2.15, 1.872, 12.069], [8.436, 2.578, 20.2], [4.312, 1.948, 15.688], [8.187, 0.466, 16.732], [2.8, 5.429, 18.009], [2.685, 6.496, 16.523]]}, "structure_after_r2SCAN": {"cell_angstrom": [10.5, 10.5, 29.0], "elements": "O Si O Si O O O Si O O Si Si O O Si Si O Si O Si O O O O O O Si O O Si Si O Si O O O O O O O O O Si O Si Si Si Si O O O O O O O O Si Si O O O O Si Si O O Si O O O O Si O O Hf O Hf O O O O O O O Hf Hf O Hf O O O O O O O O O O O Hf O Hf O O O Hf Hf O Hf O Hf O O O O Hf O O O O O Hf Hf Hf O Hf O Hf O O O O O Hf Hf O Hf Hf Hf O Hf O Hf O O O Ga Mo O O Ga O O O O O O O Ga Ga Mo O O O Ga O Ga", "tags": "10011010111001110001011000111001110010000001100101111000100010110011111012112111111111122212211122222221211122212221212122211111222121122221112211111111111111111111111", "positions_angstrom": [[4.756, 10.211, 16.948], [8.084, 5.656, 6.471], [2.458, 1.23, 7.667], [0.709, 1.41, 11.787], [4.231, 6.428, 9.857], [4.621, 7.228, 5.376], [2.411, 3.073, 9.719], [8.967, 0.831, 7.055], [4.007, 9.023, 10.492], [6.598, 8.785, 10.667], [2.906, 3.164, 11.249], [7.81, 8.662, 6.672], [7.625, 8.585, 8.305], [8.306, 6.908, 10.309], [3.527, 7.513, 10.846], [7.953, 8.416, 9.876], [8.011, 5.58, 8.099], [2.859, 3.557, 5.638], [8.404, 7.239, 6.144], [9.684, 10.516, 13.965], [5.014, 1.647, 7.113], [10.069, 9.046, 14.438], [10.05, 2.511, 11.599], [6.356, 9.006, 6.04], [0.539, 3.223, 7.835], [4.599, 8.04, 7.839], [5.844, 2.19, 11.186], [9.162, 4.472, 10.217], [6.535, 6.66, 13.8], [5.016, 5.669, 5.79], [3.93, 6.607, 8.265], [5.558, 9.315, 13.846], [1.246, 7.39, 9.103], [2.148, 4.414, 11.979], [9.648, 1.973, 6.106], [4.716, 5.544, 7.368], [0.79, 0.486, 10.484], [10.43, 6.488, 8.823], [6.643, 5.344, 5.706], [5.637, 10.237, 8.629], [2.336, 6.854, 8.023], [2.965, 3.714, 7.249], [6.07, 1.26, 8.26], [7.387, 2.766, 11.349], [5.413, 9.792, 10.203], [10.417, 3.417, 6.316], [4.815, 8.59, 6.31], [10.4, 2.668, 15.591], [9.85, 0.458, 8.349], [9.209, 9.352, 10.293], [8.231, 10.606, 13.307], [5.559, 0.533, 11.244], [1.934, 7.31, 10.607], [3.967, 4.629, 5.043], [7.546, 1.38, 7.613], [0.984, 8.976, 8.915], [5.355, 1.146, 16.562], [3.644, 0.997, 6.525], [3.87, 9.921, 6.095], [9.304, 4.615, 6.086], [4.506, 3.18, 11.388], [1.226, 3.705, 5.334], [9.014, 5.815, 9.354], [8.795, 3.535, 11.495], [8.76, 9.914, 6.267], [3.258, 1.998, 5.278], [10.446, 10.056, 9.507], [7.07, 10.235, 18.233], [5.869, 2.245, 9.499], [8.712, 4.413, 12.863], [4.203, 7.172, 15.314], [2.073, 2.758, 8.201], [1.54, 7.985, 16.435], [3.303, 9.118, 22.079], [8.675, 3.8, 18.291], [8.624, 5.24, 19.776], [1.551, 8.003, 22.365], [4.975, 5.224, 19.759], [1.577, 7.839, 20.115], [3.524, 7.865, 18.157], [8.5, 10.501, 20.243], [5.787, 2.002, 13.122], [5.096, 10.535, 19.889], [1.392, 6.291, 13.666], [8.057, 4.88, 14.633], [3.314, 6.382, 19.779], [2.69, 10.404, 18.791], [10.302, 0.09, 23.468], [8.55, 4.188, 23.894], [5.049, 4.187, 23.901], [6.804, 4.569, 18.221], [8.553, 1.382, 23.843], [1.554, 9.442, 23.892], [6.836, 7.705, 18.353], [5.056, 7.735, 20.255], [8.886, 6.394, 15.548], [10.301, 9.118, 22.078], [8.55, 9.44, 23.894], [5.051, 6.631, 23.844], [3.303, 5.338, 23.47], [10.298, 1.341, 21.883], [3.303, 0.087, 23.47], [1.548, 6.632, 23.837], [1.909, 5.035, 15.807], [1.547, 1.383, 23.84], [10.1, 1.238, 19.778], [10.471, 6.14, 19.781], [8.874, 9.308, 16.748], [6.802, 0.088, 23.47], [3.304, 3.868, 22.079], [8.55, 2.752, 22.368], [10.185, 7.53, 18.186], [6.797, 3.869, 22.08], [3.303, 1.341, 21.888], [5.052, 9.439, 23.897], [10.031, 7.866, 15.992], [6.796, 6.592, 21.888], [8.926, 1.725, 17.967], [6.799, 9.12, 22.078], [6.766, 0.864, 15.644], [10.301, 6.59, 21.884], [8.55, 8.003, 22.368], [6.8, 5.337, 23.472], [1.615, 8.844, 18.386], [1.439, 2.098, 20.176], [8.636, 8.972, 18.84], [5.189, 2.555, 20.24], [5.211, 9.039, 18.541], [1.554, 4.19, 23.894], [3.303, 6.591, 21.886], [5.055, 1.382, 23.846], [10.518, 10.06, 18.791], [8.553, 6.629, 23.838], [3.334, 1.463, 19.736], [6.802, 6.253, 19.744], [10.302, 3.866, 22.078], [5.051, 8.001, 22.369], [1.553, 2.752, 22.366], [10.302, 5.338, 23.467], [6.344, 4.199, 15.064], [6.789, 1.14, 19.743], [8.551, 7.659, 20.313], [5.05, 2.751, 22.37], [6.8, 1.343, 21.886], [9.684, 1.15, 15.269], [0.604, 3.344, 14.257], [6.542, 0.472, 13.752], [1.914, 4.697, 13.867], [3.71, 4.419, 14.013], [9.077, 3.602, 15.978], [5.033, 3.172, 14.376], [1.678, 5.29, 20.226], [5.918, 2.013, 17.871], [3.361, 2.996, 18.359], [0.394, 0.516, 13.07], [0.966, 2.52, 16.765], [4.032, 7.238, 12.395], [10.564, 4.559, 18.301], [5.133, 3.687, 18.656], [1.831, 3.979, 17.568], [5.103, 7.599, 13.849], [2.232, 1.91, 12.026], [8.516, 2.64, 20.14], [4.402, 2.018, 15.627], [8.283, 0.549, 16.686], [2.899, 5.504, 17.948], [2.802, 6.617, 16.492]]}, "run_times": ["melt and quench of 2 cells with the learned potential PET-MAD, 64 runs (167 atoms): 2,276 to 6,122 s each on 4 vCPUs (AMD EPYC, Intel Xeon).", "r²SCAN relaxation, 128 runs (167 atoms): 87 to 890 s each on 16 vCPUs (AMD EPYC, Intel Xeon).", "HSE06 single point, 4 runs (167 atoms): 673 to 1,024 s each on 16 vCPUs (AMD EPYC, Intel Xeon)."]}